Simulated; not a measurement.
{"formula": "Sc5NiCu4", "space_group": "P4/mmm", "property": "plasma frequency and Fermi velocity", "method": {"name": "r²SCAN", "program": "The DFT code and BoltzTraP2 26.3.1", "known_error": "In our tests on 28 metals, its plasma frequencies missed the measured ones by 13% in the median and were mostly too high, most of all in the magnets Fe and FeSn, at 1.7 and 2.6 times the measured."}, "notes": ["BoltzTraP2 interpolated the bands from 814 irreducible k-points. The sums over the Fermi surface are at 300 K, without spin–orbit coupling. The plasma frequency is Drude's, unscreened. All electrons are taken to have one mean free path λ, which isn't calculated. Correlations that make electrons heavier are left out."], "structure": {"cell": {"a": 3.216, "c": 16.119}, "sites": [["Sc", "1a", 0, 0, 0], ["Sc", "2g", 0, 0, 0.202], ["Sc", "2g", 0, 0, 0.4047], ["Ni", "1d", 0.5, 0.5, 0.5], ["Cu", "2h", 0.5, 0.5, 0.0998], ["Cu", "2h", 0.5, 0.5, 0.3037]], "relaxed_in": "r²SCAN", "starting_structure": "a calculated one from the Open Quantum Materials Database"}, "values": {"plasma_frequency_eV": 4.97, "rms_fermi_velocity_1e5_m_per_s": 5.02, "resistivity_times_mean_free_path_1e-16_ohm_m2": 10.4, "lowest_plasma_frequency_eV": 4.18, "highest_plasma_frequency_eV": 5.32, "resistivity_times_mean_free_path_along_best_axis_1e-16_ohm_m2": 9.09, "resistivity_times_mean_free_path_along_worst_axis_1e-16_ohm_m2": 14.4}, "ground_state": {"method": "r²SCAN", "program": "dft", "energy_above_hull_meV_per_atom": 2, "magnetic_order": "none"}, "notes_on_the_results": {"notes": ["The plasma frequency is 5.32 eV in the ab plane and 4.18 along c, with a root mean square of 4.97. On their own k-mesh, these sums have 0.63 states per eV and atom at the Fermi level.", "The resistivity times λ is 9.09 × 10⁻¹⁶ Ω m² in the ab plane and 14.4 along c, with a harmonic mean of 10.4."]}, "run_times": {"this_property": ["r²SCAN single point with band energies (10 atoms, 288 k-points, bands at 56 k-points): 17 s on 4 vCPUs (AMD EPYC).", "r²SCAN single point with band energies, 6 runs (10 atoms, 288 k-points): from 12 s (bands at 132 k-points) to 26 s (bands at 814 k-points) on 16 vCPUs (AMD EPYC), summing to 1.8 min.", "BoltzTraP2, band interpolation and Boltzmann transport, 4 runs (10 atoms, 9 bands): from 9 s (56 irreducible k-points) to 14 s (814 irreducible k-points) on 4 vCPUs (AMD EPYC), summing to 41 s.", "Together these used 33 vCPU-minutes."]}}